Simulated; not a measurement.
{"material": "Pt(001) on ZrO₂(111) (baddeleyite structure)", "family": "metal films on oxides and halides", "design": {"metal": "Pt(001)", "substrate": "ZrO2(111)"}, "interface": "Pt(001) on ZrO₂(111) (baddeleyite structure)", "metal_structure": "fcc", "model": "A clean film on a clean face, at 0 K. It is strained to a common cell with at least six of its atoms to a layer, and never to a smaller one or a multiple of that, even where the two lattices match, so it usually meets the face at many different sites. The work of adhesion is the work to part them, or twice the metal's surface energy if that is less. The contact angle follows from it by the Young–Dupré equation.", "method": "r²SCAN+rVV10 with PAW at 450 eV, in the DFT code. The learned potential PET-MAD searched for the face's reconstruction and the film's placing, and DFT relaxed the lowest that it found, with the ceramic's lower half held and the film's outer layers rigid. There is no dipole correction. Each material's crystal and surface energy, and an insulator's band edges, were calculated once beforehand, and aren't among this design's timed runs.", "check_against_measurements": {"summary": "The work of adhesion was compared with published wetting, mostly read at second hand (Harding 1970, Ogino 1973, Li 1992, Gladkikh 2015, and others). Nearly all is of liquid drops, whose works were divided by 0.78, the median ratio of the liquids' measured tensions to the calculated surface energies. On 46 pairs, changes were 0.73 J/m² off, against 0.84 for predicting none, but changes of substrate alone were no better than predicting none, and Fe, Co and Ni on silica came out about 1 J/m² too low. So the least change is supported only for a change of metal. A single contact angle, fitted to all pairs, does better, at 0.60. Pairs that reacted in the laboratory were left out, though some are allowed here, such as Ti on MgO. The angle was not scored, and the height and the barrier are unchecked. Three pairs that were found later, on Y₂O₃ and BaTiO₃, were missed by 0.4 to 0.6 J/m², and leave those figures nearly as they are. Only 16 of the listed crystals were compared, so the rest are unchecked, as are films of Sb, Bi and compounds.", "properties": {"work of adhesion": {"bar": "missed, with an error in a change of 0.73 J/m² where at most 0.45 was allowed, and 73% of signs right where 80% were needed", "least_change_taken_as_resolved": "0.8 J/m²"}}, "failed": {"a work of adhesion's change between two substrates": "an error in a change of 0.68 J/m², against a bar of 0.45 and 0.60 for predicting no change"}}, "known_limit": "The work to part is the strained film's, while the metal's surface energy is the unstrained one. The contact angle, the cap on the work of adhesion and any interface energy therefore mix the two, and may be biased where the strain changes the film's area by over 5%, as it does in this cell. The size of that bias wasn't calculated.", "work_of_adhesion_J_per_m2": 1.35, "work_to_part_J_per_m2": 1.35, "work_to_part_before_sides_relax_J_per_m2": 1.78, "work_to_part_by_PET_MAD_J_per_m2": 0.79, "given_back_as_sides_relax_J_per_m2": {"film": 0.18, "ceramic": 0.26}, "contact_angle_degrees": 117, "metal_surface_energy_J_per_m2": 2.5, "ceramic_surface_energy_mean_of_both_faces_J_per_m2": 1.57, "first_layer_above_highest_ceramic_atom_angstrom": 1.53, "first_layer_to_nearest_ceramic_atom": {"Pt–O": {"least_angstrom": 2.04, "mean_angstrom": 2.46, "film_atoms": 12, "film_atoms_near_the_least": 7, "near_means_within_angstrom": 0.35}, "Pt–Zr": {"least_angstrom": 2.85, "mean_angstrom": 3.07, "film_atoms": 12, "film_atoms_near_the_least": 8, "near_means_within_angstrom": 0.35}}, "in_the_top_angstrom_of_a_cell_of_the_bare_face": "4 O and 1 Zr", "area_angstrom2": 98.8, "film_principal_strains": [0.0591, 0.0092], "angle_as_laid_between_film_shortest_in_plane_bond_and_face_shortest_repeat_degrees": 11.4, "k_mesh": [3, 2, 1], "electron_barrier_with_HSE06_edges_eV": 2.07, "ceramic_HSE06_gap_on_its_mesh_eV": 5.23, "barrier_range_over_the_middle_atoms_eV": 0.93, "barrier_definition": "The bulk's HSE06 conduction edge, lined up on the electrostatic potential at the slab's middle atoms, less the slab's r²SCAN+rVV10 Fermi level. The range is the span of those atoms' line-ups. That span is between single sites of a thin, relaxed slab, and isn't the mean's error. In 173 test designs the innermost atoms alone moved the mean by at most about 0.25 eV.", "bulk_HSE06_and_r2SCAN_edges_seconds_on_16_CPUs": 103, "crystals": ["ZrO₂ is indexed in P21/c, with a = 5.131 Å, b = 5.232 Å, c = 5.290 Å, β = 99.2°, as DFT relaxed it."], "structure_relaxed_by_PET_MAD": {"cell_angstrom": [[4.184, 6.743, 0.0], [-10.472, 6.743, 0.0], [0.0, 0.0, 26.303]], "elements": ["O", "O", "O", "O", "O", "O", "O", "O", "Zr", "Zr", "Zr", "Zr", "Zr", "Zr", "Zr", "Zr", "O", "O", "O", "O", "O", "O", "O", "O", "O", "O", "O", "O", "O", "O", "O", "O", "Zr", "Zr", "Zr", "Zr", "Zr", "Zr", "Zr", "Zr", "O", "O", "O", "O", "O", "O", "O", "O", "O", "O", "O", "O", "O", "O", "O", "O", "Zr", "Zr", "Zr", "Zr", "Zr", "Zr", "Zr", "Zr", "O", "O", "O", "O", "O", "O", "O", "O", "Pt", "Pt", "Pt", "Pt", "Pt", "Pt", "Pt", "Pt", "Pt", "Pt", "Pt", "Pt", "Pt", "Pt", "Pt", "Pt", "Pt", "Pt", "Pt", "Pt", "Pt", "Pt", "Pt", "Pt", "Pt", "Pt", "Pt", "Pt", "Pt", "Pt", "Pt", "Pt", "Pt", "Pt", "Pt", "Pt", "Pt", "Pt", "Pt", "Pt", "Pt", "Pt", "Pt", "Pt", "Pt", "Pt", "Pt", "Pt"], "positions_angstrom": [[-7.151, 10.31, 5.5], [-4.007, 3.567, 5.5], [-1.075, 2.902, 5.769], [-4.219, 9.646, 5.769], [1.007, 5.459, 5.839], [-6.321, 5.459, 5.839], [-2.502, 6.27, 6.024], [-5.646, 13.013, 6.024], [2.987, 5.273, 6.437], [-4.341, 5.273, 6.437], [-0.751, 4.881, 6.503], [-3.895, 11.625, 6.503], [-6.126, 9.055, 6.693], [-2.982, 2.312, 6.693], [0.361, 1.599, 6.773], [-2.783, 8.342, 6.773], [-4.689, 7.441, 7.093], [2.639, 7.441, 7.093], [-8.041, 8.318, 7.156], [-0.713, 8.318, 7.156], [-5.846, 10.86, 7.619], [-2.702, 4.116, 7.619], [0.308, 3.471, 7.751], [-2.835, 10.215, 7.751], [-0.534, 5.826, 8.326], [-7.862, 5.826, 8.326], [2.45, 5.175, 8.499], [-4.878, 5.175, 8.499], [0.43, 0.945, 8.73], [-2.714, 7.689, 8.73], [-6.108, 8.602, 8.908], [1.22, 8.602, 8.908], [-8.02, 7.625, 9.282], [-0.692, 7.625, 9.282], [-4.595, 7.146, 9.359], [2.733, 7.146, 9.359], [0.571, 4.445, 9.516], [-6.757, 4.445, 9.516], [-6.435, 10.697, 9.633], [-3.307, 3.993, 9.64], [-8.314, 9.746, 9.966], [-0.994, 9.729, 9.99], [-1.306, 3.866, 10.16], [-4.431, 10.638, 10.181], [0.849, 6.375, 10.394], [-6.446, 6.424, 10.367], [-6.618, 12.499, 10.551], [-3.496, 5.789, 10.596], [-4.216, 8.153, 11.188], [-1.254, 1.283, 11.221], [-8.597, 7.53, 11.296], [-1.292, 7.516, 11.342], [-6.415, 9.937, 11.732], [-3.286, 3.35, 11.708], [0.614, 4.048, 11.74], [-2.429, 10.945, 11.771], [-1.272, 3.13, 12.156], [-4.367, 9.981, 12.219], [-8.322, 9.401, 12.188], [-0.963, 9.425, 12.178], [-3.161, 6.787, 12.407], [4.124, 6.612, 12.405], [0.34, 6.186, 12.444], [-7.047, 6.275, 12.408], [-1.522, 5.277, 12.783], [-4.69, 12.058, 12.626], [2.327, 5.76, 12.946], [-5.022, 6.233, 13.037], [0.268, 1.84, 13.087], [-2.792, 8.826, 13.172], [-7.444, 7.973, 13.491], [0.285, 8.05, 13.216], [-1.817, 7.185, 15.226], [0.247, 10.608, 15.099], [-2.496, 10.112, 14.976], [-5.228, 9.669, 15.103], [-0.395, 13.479, 15.007], [-3.212, 12.857, 15.265], [-5.972, 12.462, 15.21], [-8.772, 11.858, 14.852], [-3.724, 15.985, 15.064], [-6.778, 15.258, 15.002], [1.023, 7.909, 15.097], [2.919, 11.216, 14.767], [-0.023, 6.138, 16.952], [2.164, 9.628, 16.911], [-0.754, 8.97, 16.992], [-3.582, 8.368, 16.93], [1.328, 12.316, 17.002], [-1.451, 11.714, 16.933], [-4.227, 11.221, 17.021], [-7.046, 10.748, 17.006], [-2.123, 14.638, 16.969], [-4.927, 14.189, 16.958], [-7.76, 13.59, 16.943], [-5.558, 16.994, 16.809], [-1.775, 7.323, 18.84], [0.318, 10.694, 18.84], [-2.474, 10.133, 18.84], [-5.265, 9.571, 18.84], [-0.382, 13.504, 18.84], [-3.173, 12.942, 18.84], [-5.964, 12.38, 18.84], [-8.756, 11.818, 18.84], [-3.872, 15.752, 18.84], [-6.664, 15.19, 18.84], [1.017, 7.885, 18.84], [3.109, 11.256, 18.84], [-0.029, 6.199, 20.803], [2.063, 9.571, 20.803], [-0.728, 9.009, 20.803], [-3.52, 8.447, 20.803], [1.364, 12.38, 20.803], [-1.428, 11.818, 20.803], [-4.219, 11.256, 20.803], [-7.01, 10.694, 20.803], [-2.127, 14.628, 20.803], [-4.918, 14.066, 20.803], [-7.71, 13.504, 20.803], [-5.618, 16.876, 20.803]]}, "structure_relaxed_by_DFT": {"cell_angstrom": [[4.184, 6.743, 0.0], [-10.472, 6.743, 0.0], [0.0, 0.0, 26.303]], "elements": ["O", "O", "O", "O", "O", "O", "O", "O", "Zr", "Zr", "Zr", "Zr", "Zr", "Zr", "Zr", "Zr", "O", "O", "O", "O", "O", "O", "O", "O", "O", "O", "O", "O", "O", "O", "O", "O", "Zr", "Zr", "Zr", "Zr", "Zr", "Zr", "Zr", "Zr", "O", "O", "O", "O", "O", "O", "O", "O", "O", "O", "O", "O", "O", "O", "O", "O", "Zr", "Zr", "Zr", "Zr", "Zr", "Zr", "Zr", "Zr", "O", "O", "O", "O", "O", "O", "O", "O", "Pt", "Pt", "Pt", "Pt", "Pt", "Pt", "Pt", "Pt", "Pt", "Pt", "Pt", "Pt", "Pt", "Pt", "Pt", "Pt", "Pt", "Pt", "Pt", "Pt", "Pt", "Pt", "Pt", "Pt", "Pt", "Pt", "Pt", "Pt", "Pt", "Pt", "Pt", "Pt", "Pt", "Pt", "Pt", "Pt", "Pt", "Pt", "Pt", "Pt", "Pt", "Pt", "Pt", "Pt", "Pt", "Pt", "Pt", "Pt"], "positions_angstrom": [[-7.151, 10.31, 5.5], [-4.007, 3.567, 5.5], [-1.075, 2.902, 5.769], [-4.219, 9.646, 5.769], [1.007, 5.459, 5.839], [-6.321, 5.459, 5.839], [-2.502, 6.27, 6.024], [-5.646, 13.013, 6.024], [2.987, 5.273, 6.437], [-4.341, 5.273, 6.437], [-0.751, 4.881, 6.503], [-3.895, 11.625, 6.503], [-6.126, 9.055, 6.693], [-2.982, 2.312, 6.693], [0.361, 1.599, 6.773], [-2.783, 8.342, 6.773], [-4.689, 7.441, 7.093], [2.639, 7.441, 7.093], [-8.041, 8.318, 7.156], [-0.713, 8.318, 7.156], [-5.846, 10.86, 7.619], [-2.702, 4.116, 7.619], [0.308, 3.471, 7.751], [-2.835, 10.215, 7.751], [-0.534, 5.826, 8.326], [-7.862, 5.826, 8.326], [2.45, 5.175, 8.499], [-4.878, 5.175, 8.499], [0.43, 0.945, 8.73], [-2.714, 7.689, 8.73], [-6.108, 8.602, 8.908], [1.22, 8.602, 8.908], [-8.02, 7.625, 9.282], [-0.692, 7.625, 9.282], [-4.595, 7.146, 9.359], [2.733, 7.146, 9.359], [0.571, 4.445, 9.516], [-6.757, 4.445, 9.516], [-6.431, 10.694, 9.64], [-3.303, 3.985, 9.642], [-8.32, 9.742, 9.972], [-0.997, 9.732, 9.994], [-1.307, 3.884, 10.162], [-4.437, 10.658, 10.18], [0.854, 6.384, 10.382], [-6.449, 6.425, 10.355], [-6.644, 12.486, 10.563], [-3.509, 5.766, 10.597], [-4.198, 8.166, 11.146], [-1.229, 1.309, 11.197], [-8.604, 7.513, 11.28], [-1.299, 7.5, 11.307], [-6.416, 9.886, 11.732], [-3.277, 3.278, 11.721], [0.631, 4.064, 11.739], [-2.435, 10.943, 11.765], [-1.256, 3.146, 12.157], [-4.376, 9.968, 12.23], [-8.324, 9.381, 12.196], [-0.977, 9.424, 12.178], [-3.157, 6.788, 12.389], [4.131, 6.628, 12.399], [0.319, 6.184, 12.408], [-7.062, 6.257, 12.376], [-1.547, 5.27, 12.757], [-4.716, 12.04, 12.608], [2.293, 5.853, 12.923], [-5.053, 6.312, 12.966], [0.272, 1.872, 13.076], [-2.786, 8.793, 13.145], [-7.529, 7.893, 13.506], [0.096, 7.98, 13.284], [-1.83, 7.217, 15.184], [0.262, 10.676, 15.083], [-2.497, 10.221, 14.958], [-5.228, 9.726, 15.076], [-0.335, 13.454, 14.973], [-3.228, 12.91, 15.203], [-5.979, 12.493, 15.159], [-8.788, 11.889, 14.847], [-3.668, 16.051, 15.029], [-6.814, 15.228, 14.979], [1.018, 7.986, 15.099], [2.986, 11.229, 14.81], [-0.029, 6.188, 16.907], [2.125, 9.644, 16.906], [-0.786, 9.037, 16.926], [-3.577, 8.461, 16.876], [1.31, 12.393, 16.957], [-1.458, 11.807, 16.906], [-4.225, 11.297, 16.973], [-7.086, 10.811, 16.962], [-2.118, 14.685, 16.895], [-4.926, 14.252, 16.881], [-7.765, 13.619, 16.915], [-5.615, 17.016, 16.768], [-1.797, 7.384, 18.744], [0.296, 10.756, 18.744], [-2.496, 10.194, 18.744], [-5.287, 9.632, 18.744], [-0.404, 13.566, 18.744], [-3.195, 13.004, 18.744], [-5.986, 12.442, 18.744], [-8.778, 11.88, 18.744], [-3.894, 15.814, 18.744], [-6.686, 15.252, 18.744], [0.995, 7.946, 18.744], [3.087, 11.318, 18.744], [-0.051, 6.261, 20.707], [2.041, 9.632, 20.707], [-0.75, 9.07, 20.707], [-3.542, 8.508, 20.707], [1.342, 12.442, 20.707], [-1.45, 11.88, 20.707], [-4.241, 11.318, 20.707], [-7.032, 10.756, 20.707], [-2.149, 14.69, 20.707], [-4.94, 14.128, 20.707], [-7.732, 13.566, 20.707], [-5.64, 16.938, 20.707]]}, "run_times": ["search of a film's placings with PET-MAD (120 atoms): 110 s on 16 vCPUs (AMD EPYC).", "r²SCAN+rVV10 relaxation of a slab, 5 runs (48 to 120 atoms): 47 to 342 s each on 16 vCPUs (AMD EPYC).", "r²SCAN+rVV10 levels of a slab (120 atoms): 88 s on 16 vCPUs (Intel Xeon)."]}